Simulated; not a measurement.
{"formula": "LaLu0.75Sc0.25O3", "space_group": "Pnma", "property": "random alloy", "of": {"alloy": "LaLu1-xScxO3", "x": 0.25}, "method": {"name": "r²SCAN on a special quasirandom cell of 120 atoms, at 0 K and without the entropy of mixing; the gap is HSE06's without spin–orbit coupling, self-consistent on one k-point, plus what a dense mesh adds in the end members, and with degenerate band edges averaged", "program": "The DFT code, and icet 4.0 for the arrangement", "known_error": "In our tests on 19 crystals other than halides to which it gave over 6 eV, HSE06 missed the measured gap, mostly an edge of absorption, by 0.65 eV on average, and was usually too narrow; in 15 alloys, mostly of tetrahedral semiconductors, its bowing was 0.2 eV off on average."}, "notes": ["In our tests two codes' mixing energies differed by up to 1.3 meV per atom, which here would be 0.03 eV in the interaction parameter.", "The distances are means over each shared site's 6 nearest atoms.", "Coordinates of k are in the reciprocal axes of the conventional cell."], "structure": {"cell": {"a": 5.961, "b": 8.303, "c": 5.783}, "sites": [["La", "4c", 0.0485, 0.25, 0.4864], [{"Lu": 0.75, "Sc": 0.25}, "4a", 0, 0, 0], ["O", "4c", 0.4538, 0.25, 0.6149], ["O", "8d", 0.1979, 0.5609, 0.6967]], "relaxed_in": "r²SCAN", "starting_structure": "one between the relaxed LaLuO3 and LaScO3, both begun in the structure of LaLuO3, which is a calculated one from the Materials Project"}, "values": {"band_gap_eV": 6.06, "band_gap_with_spin_orbit_eV": 5.84, "gap_type": "indirect", "valence_top_at": "Γ", "conduction_bottom_at": "near k = (0.05, 0.04, 0.25)", "least_direct_gap_eV": 6.13, "gaps_to_the_conduction_edge_at_other_points_eV": {"zone-boundary point k = (0.5, 0, 0.5)": 6.45}, "bowing_at_this_x_eV": 0.93, "bowing_with_spin_orbit_eV": 1.23, "end_members_gaps_in_this_structure_eV": {"LaLuO3": 6.32, "LaScO3": 5.85}, "mixing_energy_meV_per_atom": 5.4, "interaction_parameter_eV_per_shared_site": 0.144, "formation_energy_eV_per_atom": -3.79, "density_g_per_cm3": 7.64, "volume_Å3_per_atom": 14.31, "volume_above_vegards_law_percent": 0.1, "mean_nearest_neighbour_distances_Å": {"Lu–O": 2.21, "Sc–O": 2.13}}, "ground_state": {"method": "r²SCAN", "program": "dft", "energy_above_hull_meV_per_atom": 5}, "notes_on_the_results": {"notes": ["The gap with spin–orbit coupling is HSE06's, less the 0.22 eV that the coupling takes from r²SCAN's gap in this cell.", "The bowing is of the gap from Γ to near k = (0.05, 0.04, 0.25), which is 6.32 eV in LaLuO3 and 5.98 in LaScO3.", "The structure is the supercell's average, in LaLuO3's symmetry, and the atoms lie up to 0.13 Å from its sites. A learned potential took the relaxation's first steps, and DFT finished it.", "The formation energy is relative to double hcp La, hcp Lu (ferromagnetic in r²SCAN, unlike the real metal; the moments lower that metal by about 25 meV per Lu atom), hcp Sc (ferromagnetic in r²SCAN, unlike the real metal; the moments lower that metal by about 40 meV per Sc atom) and O₂ molecules."]}, "run_times": {"this_property": ["r²SCAN single point, 2 runs (20 atoms): 12 s (36 k-points, spin-polarised) and 17 s (144 k-points) on 4 vCPUs (AMD EPYC).", "r²SCAN relaxation (20 atoms, 36 k-points, 6 steps): 9 s on 16 vCPUs (AMD EPYC).", "r²SCAN single point with band energies (20 atoms, 36 k-points, bands at 72 k-points): 15 s on 16 vCPUs (AMD EPYC).", "r²SCAN single point with band energies (20 atoms, 36 k-points, bands at 4 k-points): 35 s on 4 vCPUs (Intel Xeon).", "The learned potential PET-MAD, first guess at the structure, which DFT may not use (20 atoms): 19 s on 4 vCPUs (AMD EPYC).", "r²SCAN single point, 4 runs (20 atoms): from 16 s (36 k-points, spin-polarised) to 25 s (48 k-points) on 4 vCPUs (AMD EPYC), summing to 82 s.", "r²SCAN relaxation (20 atoms, 36 k-points, 5 steps): 16 s on 4 vCPUs (AMD EPYC).", "r²SCAN relaxation (120 atoms, 2×2×2 k-mesh, 5 steps): 2.5 min on 16 vCPUs (AMD EPYC).", "r²SCAN single point with band energies, 2 runs: 9 s (20 atoms, 36 k-points, bands at 72 k-points) and 67 s (120 atoms, 1 k-point, bands at 7 k-points) on 16 vCPUs (AMD EPYC).", "r²SCAN single point with band energies, 4 runs (20 atoms): from 7 s (6 k-points, bands at 4 k-points) to 15 s (36 k-points, bands at 19 k-points) on 4 vCPUs (AMD EPYC), summing to 43 s.", "The learned potential PET-MAD, relaxations of the shaken end members, with the choice of their supercell (120 atoms): 88 s on 4 vCPUs (AMD EPYC).", "HSE06 single point with band energies, 4 runs (20 atoms, bands at 4 k-points): from 21 s (24 k-points) to 32 s (6 k-points) on 16 vCPUs (AMD EPYC), summing to 1.8 min.", "icet and the learned potential PET-MAD, search for a special quasirandom structure, and its relaxation to start DFT from (120 atoms): 94 s on 4 vCPUs (AMD EPYC).", "r²SCAN+SOC single point with band energies, 2 runs (20 atoms, 6 k-points, bands at 4 k-points): 22 to 25 s each on 4 vCPUs (AMD EPYC).", "r²SCAN+SOC single point with band energies (120 atoms, 1 k-point, bands at 2 k-points): 3.2 min on 16 vCPUs (AMD EPYC).", "HSE06 single point with unfolded bands (120 atoms, 1 k-point, bands at 4 k-points): 84 min on 16 vCPUs (AMD EPYC).", "Together these used 25 vCPU-hours.", "Its runs, timed or not, include those on its pure end members."]}}